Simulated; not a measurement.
{"formula": "AgHBr", "space_group": "Fmmm", "property": "refractive index and optical absorption", "method": {"name": "r²SCAN+rVV10 by independent particles, moved to HSE06's gap, without excitons, local fields, phonons or spin–orbit coupling", "program": "dft", "known_error": "In our tests on 54 crystals with direct gaps over 1.2 eV, it missed the refractive index measured below the gap by 3% on average, while Abbe numbers were about a quarter too high, and absorption near the edge was often only half the measured."}, "notes": ["Local fields would lower the index and the absorption most for light polarised perpendicular to its layers. In our tests on four layered semiconductors, that index less the one within the layers was 0.2 to 0.6 too high, so a large birefringence may be half the real one, and a small one many times too small or of the wrong sign.", "The onsets share the error of HSE06's gap. In our tests on 80 compounds of Cu or Ag, HSE06 missed the measured gap by 0.35 eV on average, and was usually too narrow.", "The remaining notes are on the crystal's structure and ground state.", "r²SCAN+rVV10 puts Cu's and Ag's filled d levels too high, so such a compound's gap is typically 1 to 2 eV too narrow, and can close."], "caution": "Some of these results are doubtful; see the notes after them.", "values": {"refractive_index_at_long_wavelengths": 1.93, "electronic_permittivity": 3.73, "refractive_index_at_589_nm": 2.0, "refractive_index_at_589_nm_by_polarisation": {"along a": 1.99, "along b": 1.96, "along c": 2.04}, "birefringence_at_long_wavelengths": 0.057, "birefringence_at_589_nm": 0.072, "abbe_number": 18, "onset_of_direct_absorption_at_1_per_μm_eV": 3.33, "onset_above_band_gap_eV": 0.14, "onset_of_direct_absorption_at_10_per_μm_eV": 3.65, "direct_absorption_at_589_nm_per_μm": 0, "efficiency_of_an_ideal_solar_cell_0.5_μm_thick_by_direct_absorption_percent": 2.0}, "structure": {"cell": {"a": 5.974, "b": 6.001, "c": 14.435}, "sites": [["Ag", "8f", 0.25, 0.25, 0.25], ["H", "8g", 0.0624, 0, 0], ["Br", "8i", 0, 0, 0.3717]], "relaxed_in": "r²SCAN+rVV10", "starting_structure": "a calculated one from the Open Quantum Materials Database"}, "ground_state": {"method": "r²SCAN+rVV10", "program": "dft", "energy_above_hull_meV_per_atom": 59, "magnetic_order": "none"}, "notes_on_the_results": {"notes": ["Every transition is moved up by 0.90 eV, which makes the least direct gap 3.32 eV, as in HSE06. The band gap in HSE06 is 3.19 eV, and without phonons nothing is absorbed between the two.", "The transition across r²SCAN+rVV10's least direct gap, at Γ, is weak: its Kane energy 2|p|²/m is 0.75 eV, as a mean over polarisations (1.1 along a, 1.2 along b and 0.00 along c). That is summed over the 2 transitions within about 0.03 eV of the lowest. The first transition at that point whose mean Kane energy is 1 eV or more lies 0.27 eV higher.", "Some polarisation reaches 1 per μm at 3.32 eV, and at 3.57 eV all of them do, a spread of 0.25 eV. By axis, it is first reached at 3.33 eV along a, 3.32 eV along b and 3.57 eV along c.", "Up to 10 eV, the mean ε₂, smoothed by 0.1 eV, has peaks of 1.3 at 5.0 eV and 6.5 at 7.9 eV.", "Sunlight (AM1.5G) offers 1.1 mA/cm² above the band gap of 3.19 eV, of which a film 500 nm thick on a mirror, with no reflection at its front, absorbs 0.8 by direct transitions. With only the radiative loss of a perfect absorber with that gap, a film's efficiency would be 2.0%.", "Spin–orbit coupling, which is left out, narrows the band gap by 0.08 eV, and may move the onsets by as much."]}, "run_times": {"this_property": ["HSE06 single point with band energies (6 atoms, 64 k-points, bands at 1 k-point): 13 s on 16 vCPUs (Intel Xeon).", "r²SCAN+rVV10 single point with independent-particle optics (6 atoms, 147 k-points, 53 bands, k·p interpolation between the k-points): 50 s on 4 vCPUs (Intel Xeon).", "r²SCAN+rVV10 single point with independent-particle optics (6 atoms, 147 k-points, 1 k-point for the optics, 11 empty bands): 17 s on 4 vCPUs (Intel Xeon).", "Together these used 7.9 vCPU-minutes."]}}